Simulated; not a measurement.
{"formula": "ZnMoO4", "space_group": "P-1", "property": "relaxed structure and formation energy", "method": {"name": "r²SCAN", "program": "dft", "known_error": "On oxides and halides in our tests, it missed measured formation enthalpies by 0.07 eV per atom and volumes by 1% on average. Its competing phases and elements may have used one too. Put on one zero, their energies agreed within 0.13 meV per atom in nine of ten, but about one magnetic run in fifty ended in another state."}, "notes": ["A learned potential took the relaxation's first steps, and DFT finished it. No distortion of lower symmetry was looked for, except any that an order of spins or orbitals brings, so the crystal may be unstable against one.", "The hull is built from a list of measured and predicted phases of these elements, in the same method. Most of those were relaxed by a learned potential and then loosely by DFT, which in a few left the potential's cell as it was.", "In our tests the cohesive energies of 22 transition metals missed by 0.4 eV per atom on average, and a compound carries its elements' errors in proportion.", "A label such as Zn1 counts that element's sites, in the structure's order.", "The formation energy is relative to hcp Zn, bcc Mo and O₂ molecules.", "In a wide-gap oxide of Ti, V, Nb, Ta, Mo or W, the gap in r²SCAN is typically 0 to 15% below the measured edge of absorption, by our tests."], "values": {"formation_energy_eV_per_atom": -1.981, "energy_above_hull_meV_per_atom": 0, "cohesive_energy_eV_per_atom": 5.06, "band_gap_eV": 3.9, "gap_is_direct": false, "least_direct_gap_eV": 3.97, "density_g_per_cm3": 4.34, "volume_Å3_per_atom": 14.37, "magnetic_order": "none", "dimensions_of_bonding": 3, "is_polar": false, "nearest_neighbours_Å": {"Mo–O": 1.73, "Zn–O": 1.94}, "neighbours": {"Zn1": "5 O (1 at 1.94, 3 at 2.02 and 1 at 2.11 Å) [distorted ZnO₅ trigonal bipyramid]", "Zn2 and Zn3": "6 O at 1.99 to 2.24 Å [ZnO₆ octahedron, uneven bonds, angles 79 to 103°]", "Mo1, Mo2 and Mo3": "4 O at 1.73 to 1.82 Å [MoO₄ tetrahedron]", "O1, O4, O5, O6, O8, O10 and O12": "1 Mo at 1.73 to 1.77 Å and 1 Zn at 1.94 to 2.07 Å (Mo–O–Zn 138 to 170°)", "O2, O3, O7 and O9": "1 Mo at 1.80 to 1.82 Å and 2 Zn at 2.02 to 2.14 Å", "O11": "1 Mo at 1.79 Å and 2 Zn at 1.99 and 2.24 Å"}, "shortest_distances_of_other_pairs_Å": {"Zn–Zn": 3.13, "Zn–Mo": 3.28, "Mo–Mo": 3.81}, "lowest_mixture_of_other_formulas": [{"formula": "Zn3Mo2O9", "space_group": "P2_1/m", "share_of_atoms": 0.778, "formation_energy_eV_per_atom": -1.925, "structure_is_from": "the Materials Project"}, {"formula": "MoO3", "space_group": "P2_1/c", "share_of_atoms": 0.222, "formation_energy_eV_per_atom": -2.069, "structure_is_from": "the Materials Project"}], "energy_above_that_mixture_meV_per_atom": -24}, "measured": ["Measured at an unlisted temperature: a = 6.965 Å, b = 8.373 Å, c = 9.625 Å, α = 96.30°, β = 106.72° and γ = 103.28° (Abrahams, Journal of Chemical Physics 46, 2052, 1967; COD 1528282). The relaxed volume is 0.7% larger. In the measured cell, the relaxed fractional coordinates put every atom within 0.05 Å of its measured place.", "The measured optical gap is about 3.96 eV, as the cut-off of a 2 mm thickness, at an unstated temperature, by optical transmission, on a single crystal, taken here to be of the form with space group P-1 (Shlegel et al., arXiv:1312.3515, 2013).", "The measured melting point is 1276 K (quoted by Gironi et al., arXiv:1010.0103, 2010).", "Measured: density 4.34 g/cm³.", "Measured: formation enthalpy -1139.7 kJ/mol.", "Measured: volume 14.27 Å³/atom (diffraction)."], "structure": {"cell": {"a": 6.955, "b": 8.341, "c": 9.695, "alpha": 96.59, "beta": 107.03, "gamma": 101.72}, "sites": [["Zn", "2i", 0.0321, 0.1144, 0.2875], ["Zn", "2i", 0.2537, 0.6951, 0.91], ["Zn", "2i", 0.4661, 0.3054, 0.512], ["Mo", "2i", 0.0224, 0.2962, 0.625], ["Mo", "2i", 0.3003, 0.3969, 0.1602], ["Mo", "2i", 0.4944, 0.0111, 0.2434], ["O", "2i", 0.0221, 0.123, 0.7143], ["O", "2i", 0.0486, 0.268, 0.143], ["O", "2i", 0.1424, 0.272, 0.4837], ["O", "2i", 0.1519, 0.4805, 0.753], ["O", "2i", 0.235, 0.7011, 0.4613], ["O", "2i", 0.2545, 0.5618, 0.0725], ["O", "2i", 0.2642, 0.8668, 0.7625], ["O", "2i", 0.3398, 0.9048, 0.07], ["O", "2i", 0.3506, 0.1374, 0.3179], ["O", "2i", 0.441, 0.2892, 0.0768], ["O", "2i", 0.4466, 0.4776, 0.3501], ["O", "2i", 0.4498, 0.1345, 0.6462]], "relaxed_in": "r²SCAN", "before_relaxation": {"source": "a measured one from the Crystallography Open Database", "space_group": "P-1", "cell": {"a": 6.965, "b": 8.373, "c": 9.625, "alpha": 96.3, "beta": 106.72, "gamma": 103.28}, "sites": [["Zn", "2i", 0.0323, 0.113, 0.2862], ["Zn", "2i", 0.2508, 0.6946, 0.9094], ["Zn", "2i", 0.4647, 0.3057, 0.5114], ["Mo", "2i", 0.0208, 0.2957, 0.6251], ["Mo", "2i", 0.3001, 0.3964, 0.1591], ["Mo", "2i", 0.4952, 0.0115, 0.2441], ["O", "2i", 0.0212, 0.1272, 0.7172], ["O", "2i", 0.0493, 0.2668, 0.1416], ["O", "2i", 0.1441, 0.2685, 0.4857], ["O", "2i", 0.1484, 0.4838, 0.7513], ["O", "2i", 0.2336, 0.6991, 0.4607], ["O", "2i", 0.2532, 0.5624, 0.0738], ["O", "2i", 0.2637, 0.867, 0.7635], ["O", "2i", 0.3414, 0.906, 0.0712], ["O", "2i", 0.3506, 0.1395, 0.317], ["O", "2i", 0.4404, 0.29, 0.0732], ["O", "2i", 0.442, 0.479, 0.3491], ["O", "2i", 0.4504, 0.13, 0.6447]]}}, "notes_on_the_results": {"notes": ["Through its 5 O, Zn1 shares edges with 2 Zn, and corners with 5 Mo. Through its 6 O, Zn2 shares an edge with 1 Zn, and corners with 6 Mo. Through its 6 O, Zn3 shares edges with 2 Zn, and corners with 6 Mo. Through its 4 O, Mo1 shares corners with 5 Zn. Through their 4 O, Mo2 and Mo3 each share corners with 6 Zn.", "The MoO₃ in the mixture lies 28 meV per atom below a measured form, which is in space group Pnma (COD 9014987).", "Another structure of this formula, one from the Materials Project in space group P2/c, lies 2 meV per atom below the crystal, which counts as a tie, and its volume is about 24% smaller.", "The relaxed crystal is itself among the listed phases, one from the Materials Project, and the Materials Project or the COD lists a sample in its space group.", "No moments survive from a start with parallel spins.", "The band gap is indirect, from a point near k = (−0.33, 0.47, 0.25) to the zone-boundary point k = (0, 0, 0.5). The least direct gap lies at a point near k = (−0.08, 0.21, 0.34). Here k is in the reciprocal axes of the conventional cell."]}, "run_times": {"relaxation_and_ground_state": ["The learned potential PET-MAD, first guess at the structure, which DFT may not use (36 atoms): 12 s on 4 vCPUs (AMD EPYC).", "r²SCAN single point, 2 runs (36 atoms): 21 s (90 k-points) and 59 s (24 k-points, spin-polarised) on 16 vCPUs.", "r²SCAN relaxation (36 atoms, 24 k-points, 5 steps): 11 s on 16 vCPUs (AMD EPYC).", "r²SCAN single point with band energies, 3 runs (36 atoms, 24 k-points): from 11 s (bands at 15 k-points) to 40 s (bands at 94 k-points) on 16 vCPUs, summing to 67 s.", "Together these used 43 vCPU-minutes."]}}